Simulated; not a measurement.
{"formula": "K3CuP2S7", "space_group": "P2_1/c", "property": "orbital make-up of the electronic states", "method": {"name": "r²SCAN+rVV10, with Löwdin's projections of the states", "program": "our DFT code", "known_error": "In our tests on 61 crystals, our DFT code and VASP agreed within 0.05 eV on a centre and 1 point on a share nine times in ten, but another choice of orbitals often changes a share by 10 to 60% of itself, and typically moves a centre by 0.1 eV, or by 0.3 for an early metal's d and 0.7 for a metal's p."}, "notes": ["Our DFT code projects the states on free atoms' orbitals, made orthogonal by Löwdin's method, and our own script averages over energy, so counts and shares are approximate.", "A shell's centre is the mean energy of the middle 80% of its filled states, over all its element's atoms, and its marks are the means around their 10% and 90% points. Its count includes its share of the bonds, so a formally empty shell has one too.", "Energies are from the valence-band top, and states are counted down to −12 eV, or −17 for K 3p, P 3p and S 3p. A shell may have gaps between its marks, so its centre is a mean and needn't be a level. Weight in a distant band can pull a mark far out, and the centre too.", "The shares of the highest filled and the lowest empty state are means over any states that are degenerate with them. Those within 0.3 eV can differ, since a flatter band nearby can outweigh that state.", "The remaining notes are on the crystal's structure and ground state.", "r²SCAN+rVV10 puts Cu's and Ag's filled d levels too high, so such a compound's gap is typically 0.6 to 1.1 eV too narrow, and can close."], "caution": "Some of these results are doubtful; see the notes after them.", "values": {"filled_shells": {"K 3p": {"electrons_per_atom": 6.0, "centre_eV": -13.22, "lower_mark_eV": -13.5, "upper_mark_eV": -12.8}, "Cu 3d": {"electrons_per_atom": 9.7, "centre_eV": -1.24, "lower_mark_eV": -2.9, "upper_mark_eV": -0.2}, "P 3p": {"electrons_per_atom": 2.8, "centre_eV": null, "lower_mark_eV": null, "upper_mark_eV": -4.0}, "S 3p": {"electrons_per_atom": 4.7, "centre_eV": -2.65, "lower_mark_eV": -6.2, "upper_mark_eV": -0.7}}, "shares_within_0.3_eV_of_the_valence_band_top_percent": {"S 3p": 51, "Cu 3d": 44, "P 3p": 1, "the rest": 4}, "shares_within_0.3_eV_of_the_conduction_band_bottom_percent": {"S 3p": 47, "P 3p": 11, "Cu 3d": 1, "the rest": 41}, "shares_of_the_highest_filled_state_percent": {"S 3p": 50, "Cu 3d": 45, "P 3p": 2, "the rest": 3}, "shares_of_the_lowest_empty_state_percent": {"S 3p": 46, "P 3p": 8, "Cu 3d": 2, "the rest": 44}}, "structure": {"cell": {"a": 15.021, "b": 6.671, "c": 12.943, "beta": 99.42}, "sites": [["K", "4e", 0.0274, 0.2227, 0.4042], ["K", "4e", 0.1972, 0.7366, 0.8175], ["K", "4e", 0.4276, 0.133, 0.8399], ["Cu", "4e", 0.3033, 0.5186, 0.0643], ["P", "4e", 0.146, 0.2404, 0.6702], ["P", "4e", 0.3385, -0.0012, 0.1148], ["S", "4e", 0.0123, 0.1949, 0.1492], ["S", "4e", 0.1635, 0.5205, 0.0919], ["S", "4e", 0.1918, 0.0147, 0.0854], ["S", "4e", 0.209, 0.2354, 0.8183], ["S", "4e", 0.3615, 0.7052, 0.5042], ["S", "4e", 0.3848, 0.5991, 0.7592], ["S", "4e", 0.3957, 0.2366, 0.581]], "relaxed_in": "r²SCAN+rVV10", "starting_structure": "a calculated one from the Materials Project"}, "ground_state": {"method": "r²SCAN+rVV10", "program": "our DFT code", "energy_above_hull_meV_per_atom": 0, "magnetic_order": "none"}, "notes_on_the_results": {"notes": ["Part of P 3p lies far down, among the s bands, which pull its lower mark down to −13.4 eV, and can pull its centre too, which comes out at −7.80 eV, so neither is given as a value.", "The highest energy at which K 3p holds most of the states is −12.98 eV, with no empty range between that and the next filled states.", "The rest of the states lies in shells that aren't named, such as most elements' outer s, or in no orbital, as between the atoms. At the conduction-band bottom it is so large that the named shells are a poor description. Most metals' empty p shells aren't projected on, so their neighbours' counts and shares take in part of that weight."]}, "run_times": {"this_property": ["Our DFT code, r²SCAN+rVV10 single point with density of states (52 atoms, 36 k-points, 180-point k-mesh for the density of states): 4.4 min on 16 vCPUs (AMD EPYC)."]}}